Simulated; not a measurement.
{"formula": "Y2Pt4Ge3Sb", "space_group": "P-4m2", "property": "orbital make-up of the electronic states", "method": {"name": "r²SCAN, with Löwdin's projections of the states", "program": "our DFT code", "known_error": "In our tests on 61 crystals, our DFT code and VASP agreed within 0.05 eV on a centre and 1 point on a share nine times in ten, but another choice of orbitals often changes a share by 10 to 60% of itself, and typically moves a centre by 0.1 eV, or by 0.3 for an early metal's d and 0.7 for a metal's p."}, "notes": ["Our DFT code projects the states on free atoms' orbitals, made orthogonal by Löwdin's method, and our own script averages over energy, so counts and shares are approximate.", "A shell's centre is the mean energy of the middle 80% of its filled states, over all its element's atoms, and its marks are the means around their 10% and 90% points. Its count includes its share of the bonds, so a formally empty shell has one too.", "Energies are from the Fermi level, and states are counted down to −12 eV, or −17 for Y 4d, Ge 4s, Ge 4p, Sb 5s and Sb 5p. A shell may have gaps between its marks, so its centre is a mean and needn't be a level. Weight in a distant band can pull a mark far out, and the centre too.", "Densities of states are of both spins, and are converged to about 5%, except beside narrow peaks and in dips. Those at the Fermi level are averaged over about 0.1 eV, so beside a steep edge they take in its tail.", "The rest of the states lies in shells that aren't named, such as most elements' outer s, or in no orbital, as between the atoms. Most metals' empty p shells aren't projected on, so their neighbours' counts and shares take in part of that weight.", "The d shell of Y is wide enough to take in part of the neighbours' states, so its weight in the filled states and at the Fermi level can be too high.", "These states are calculated without spin–orbit coupling, which would split Pt 5d and Sb 5p."], "structure": {"cell": {"a": 4.181, "c": 11.008}, "sites": [["Y", "2g", 0, 0.5, 0.2273], ["Pt", "1a", 0, 0, 0], ["Pt", "1b", 0.5, 0.5, 0], ["Pt", "2g", 0, 0.5, 0.6504], ["Ge", "1c", 0.5, 0.5, 0.5], ["Ge", "2g", 0, 0.5, 0.8685], ["Sb", "1d", 0, 0, 0.5]], "relaxed_in": "r²SCAN", "starting_structure": "a calculated one from the Alexandria database"}, "values": {"filled_shells": {"Y 4d": {"electrons_per_atom": 2.0, "centre_eV": -2.75, "lower_mark_eV": -7.9, "upper_mark_eV": -0.3}, "Pt 5d": {"electrons_per_atom": 9.0, "centre_eV": -4.01, "lower_mark_eV": -6.0, "upper_mark_eV": -2.0}, "Ge 4s": {"electrons_per_atom": 1.4, "centre_eV": -9.36, "lower_mark_eV": -11.4, "upper_mark_eV": -2.7}, "Ge 4p": {"electrons_per_atom": 2.9, "centre_eV": -4.16, "lower_mark_eV": -7.1, "upper_mark_eV": -0.8}, "Sb 5s": {"electrons_per_atom": 1.6, "centre_eV": -10.26, "lower_mark_eV": -12.8, "upper_mark_eV": -2.7}, "Sb 5p": {"electrons_per_atom": 3.3, "centre_eV": -4.64, "lower_mark_eV": -8.6, "upper_mark_eV": -1.0}}, "states_at_the_fermi_level_per_eV_per_atom": 0.55, "mean_states_per_eV_per_atom_in_ranges_from_the_fermi_level": {"−1.5 to 0 eV": 0.47, "−0.3 to 0 eV": 0.55, "0 to 0.3 eV": 0.47, "0 to 1.5 eV": 0.33}, "shares_at_the_fermi_level_percent": {"Pt 5d": 38, "Ge 4p": 23, "Y 4d": 21, "Sb 5p": 6, "Ge 4s": 3, "Sb 5s": 1, "the rest": 8}, "states_at_the_fermi_level_per_eV_per_atom_of_its_element": {"Y 4d": 0.59, "Pt 5d": 0.53, "Ge 4s": 0.052, "Ge 4p": 0.42, "Sb 5s": 0.051, "Sb 5p": 0.3}}, "ground_state": {"method": "r²SCAN", "program": "our DFT code", "energy_above_hull_meV_per_atom": 101, "magnetic_order": "none"}, "notes_on_the_results": {"notes": ["Within 1.5 eV of the Fermi level the density of states, per eV and atom and averaged over about 0.1 eV, is highest (0.58) at −0.10 eV. Within 1.5 eV of the Fermi level it is lowest (0.14) at +1.30 eV."]}, "run_times": {"this_property": ["Our DFT code, r²SCAN single point with density of states (10 atoms, 324 k-points, 1,536-point k-mesh for the density of states): 27 s on 16 vCPUs (AMD EPYC)."]}}